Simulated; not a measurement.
{"formula": "Y6ZnSn2", "space_group": "P-62m", "property": "Bader charges", "method": {"name": "r²SCAN, with Bader's analysis of the density", "program": "our DFT code", "known_error": "In our tests on over 100 crystals, our DFT code's and VASP's mean charges of an element differed by 0.01 e in the median, and by about 0.3 e at most, in perchlorates, where our DFT code's match a calculation with all the electrons."}, "notes": ["Sites are numbered by element in the order of the structure's list, and are given only where an element's atoms differ by 0.05 e or more.", "A Bader charge is not an oxidation state: in a salt it's usually smaller, and in an alloy it also counts how the atoms share the space.", "Our own script averages the atoms' charges, and gives any maximum of the density on a bond between two like atoms of a non-metal or metalloid to those atoms.", "Electrons between the atoms, as in an electride, count as an atom's unless the density has a maximum there.", "The values leave out spin–orbit coupling.", "The remaining notes are on the crystal's structure and ground state.", "r²SCAN can give a metal moments that are too large, or that the real one lacks, and can choose the wrong order."], "structure": {"cell": {"a": 8.3, "c": 4.283}, "sites": [["Y", "3f", 0.4066, 0, 0], ["Y", "3g", 0.7519, 0, 0.5], ["Zn", "1a", 0, 0, 0], ["Sn", "2d", "1/3", "2/3", 0.5]], "relaxed_in": "r²SCAN", "starting_structure": "a calculated one from the Alexandria database"}, "values": {"mean_charges_e": {"Y": 1.26, "Zn": -2.68, "Sn": -2.43}, "charges_of_unlike_sites_e": {"Y1": 1.33, "Y2": 1.19}, "mean_basin_volumes_Å3": {"Y": 21.1, "Zn": 38.3, "Sn": 45.2}}, "ground_state": {"method": "r²SCAN", "program": "our DFT code", "energy_above_hull_meV_per_atom": 15, "magnetic_order": "ferromagnetic"}, "run_times": {"this_property": ["Our DFT code, r²SCAN single point with Bader charges (9 atoms, 432 k-points, spin-polarised): 92 s on 4 vCPUs (AMD EPYC)."]}}